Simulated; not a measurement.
{"series": "Defects between the atoms in ordered SiGe, at a charge of −1, as scatterers of heat", "what_changes": "the guest", "about": "These values are gathered from the members' own records, and the series may have further members that aren't given here. A pair of members is compared in the methods that have both. The methods disagree on it if two put it in opposite orders, each by more than any stated margin, and it's otherwise too close to tell if one is within that margin. Signs are counted likewise. A percentage is null where the mean size is within the margin. Agreement between methods doesn't show that they're right.", "quantities": [{"quantity": "the thermal resistivity that 1e20 defects per cm³ add at 300 K, in m K/kW", "methods_and_checks": ["Each value is from VASP's force constants in that method, our T-matrix for one defect, and phono3py's Boltzmann equation, with our own sum over the three lowest branches. HSE06 and PBEsol take part of their force constants from r²SCAN, so the three aren't independent. Scattering by free carriers is left out, and for dopants that give them the measured added resistivity is typically four times r²SCAN's. For other impurities r²SCAN's is typically off by a factor of 1.6, either way. Both missed our pass mark of 1.5. Defects nearly always lower the conductivity, so the tally of signs says little here."], "members": [{"member": "H", "r²SCAN": 4.32, "HSE06": 4.13, "PBEsol": 5.23}, {"member": "N", "r²SCAN": 10.9, "HSE06": 11.6, "PBEsol": 15.7}, {"member": "F", "r²SCAN": 3.56, "HSE06": 3.44, "PBEsol": 4.43}, {"member": "P", "note": "It's rough in PBEsol, for a reason that its own record gives. ", "r²SCAN": 22.8, "PBEsol": 28.6}], "agreement": {"all methods": {"on_each_member's_sign": {"agree": 4, "disagree": 0}, "on_each_pair's_order": {"agree": 6, "disagree": 0}}, "PBEsol against r²SCAN": {"on_each_member's_sign": {"agree": 4, "disagree": 0}, "on_each_pair's_order": {"agree": 6, "disagree": 0}, "mean_difference": 3.09, "mean_absolute_difference_as_percent_of_the_mean_size": 29.8, "mean_absolute_difference_in_changes_between_members_as_percent_of_their_mean_size": 29.1}, "HSE06 against r²SCAN": {"on_each_member's_sign": {"agree": 3, "disagree": 0}, "on_each_pair's_order": {"agree": 3, "disagree": 0}, "mean_difference": 0.13, "mean_absolute_difference_as_percent_of_the_mean_size": 5.4, "mean_absolute_difference_in_changes_between_members_as_percent_of_their_mean_size": 12.1}}}, {"quantity": "the fall in the conductivity, as a mean over directions, at 300 K with 1e20 defects per cm³, in per cent", "methods_and_checks": ["Each value is from VASP's force constants in that method, our T-matrix for one defect, and phono3py's Boltzmann equation, with our own sum over the three lowest branches. HSE06 and PBEsol take part of their force constants from r²SCAN, so the three aren't independent. Scattering by free carriers is left out, and for dopants that give them the measured added resistivity is typically four times r²SCAN's. For other impurities r²SCAN's is typically off by a factor of 1.6, either way. Both missed our pass mark of 1.5. Defects nearly always lower the conductivity, so the tally of signs says little here."], "members": [{"member": "H", "r²SCAN": 35.6, "HSE06": 35.5, "PBEsol": 36.0}, {"member": "N", "r²SCAN": 58.3, "HSE06": 60.8, "PBEsol": 62.8}, {"member": "F", "r²SCAN": 31.3, "HSE06": 31.5, "PBEsol": 32.2}, {"member": "P", "note": "It's rough in PBEsol, for a reason that its own record gives. ", "r²SCAN": 74.5, "PBEsol": 75.4}], "agreement": {"margin": 1.0, "all methods": {"on_each_member's_sign": {"agree": 4, "disagree": 0}, "on_each_pair's_order": {"agree": 6, "disagree": 0}}, "PBEsol against r²SCAN": {"on_each_member's_sign": {"agree": 4, "disagree": 0}, "on_each_pair's_order": {"agree": 6, "disagree": 0}, "mean_difference": 1.68, "mean_absolute_difference_as_percent_of_the_mean_size": 3.4, "mean_absolute_difference_in_changes_between_members_as_percent_of_their_mean_size": 8.1}, "HSE06 against r²SCAN": {"on_each_member's_sign": {"agree": 3, "disagree": 0}, "on_each_pair's_order": {"agree": 3, "disagree": 0}, "mean_difference": 0.867, "mean_absolute_difference_as_percent_of_the_mean_size": 2.2, "mean_absolute_difference_in_changes_between_members_as_percent_of_their_mean_size": 9.6}}}]}